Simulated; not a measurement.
{"formula": "Ag2In2TeSe3", "space_group": "C2", "property": "refractive index and optical absorption", "method": {"name": "r²SCAN+rVV10 by independent particles, moved to HSE06's gap, without excitons, local fields, phonons or spin–orbit coupling", "program": "dft", "known_error": "In our tests on 54 crystals with direct gaps over 1.2 eV, it missed the refractive index measured below the gap by 3% on average, while Abbe numbers were about a quarter too high, and absorption near the edge was often only half the measured."}, "notes": ["The onsets share the error of HSE06's gap. In our tests on 80 compounds of Cu or Ag, HSE06 missed the measured gap by 0.35 eV on average, and was usually too narrow.", "The remaining notes are on the crystal's structure and ground state.", "The ground state's two gaps alone don't show whether spin–orbit coupling has inverted the bands.", "r²SCAN+rVV10 puts Cu's and Ag's filled d levels too high, so such a compound's gap is typically 0.6 to 1.1 eV too narrow, and can close."], "caution": "Some of these results are doubtful; see the notes after them.", "structure": {"cell": {"a": 13.485, "b": 6.165, "c": 6.248, "beta": 116.81}, "sites": [["Ag", "4c", 0.1331, 0, 0.8679], ["In", "4c", 0.1272, 0.5196, 0.3848], ["Te", "2a", 0, 0.2526, 0], ["Se", "2b", 0, 0.7603, 0.5], ["Se", "4c", 0.2507, 0.2659, 0.7412]], "relaxed_in": "r²SCAN+rVV10", "starting_structure": "a calculated one from the Open Quantum Materials Database"}, "values": {"refractive_index_at_long_wavelengths": 2.83, "electronic_permittivity": 8.03, "refractive_index_at_589_nm": 3.05, "refractive_index_at_589_nm_by_polarisation": {"nearly perpendicular to the bc plane": 3.0, "along b": 3.07, "at 6° from c": 3.09}, "birefringence_at_long_wavelengths": 0.016, "birefringence_at_589_nm": 0.092, "abbe_number": null, "onset_of_direct_absorption_at_1_per_μm_eV": 1.03, "onset_above_band_gap_eV": 0.11, "onset_of_direct_absorption_at_10_per_μm_eV": 2.25, "direct_absorption_at_589_nm_per_μm": 8.6, "efficiency_of_an_ideal_solar_cell_0.5_μm_thick_by_direct_absorption_percent": 27.9}, "ground_state": {"method": "r²SCAN+rVV10", "program": "dft", "energy_above_hull_meV_per_atom": 8, "magnetic_order": "none"}, "notes_on_the_results": {"notes": ["Every transition is moved up by 0.52 eV, which makes the least direct gap 0.93 eV, as in HSE06. That is also its band gap.", "The transition across r²SCAN+rVV10's least direct gap, at Γ, is allowed: its Kane energy 2|p|²/m is 2.47 eV, as a mean over polarisations. Another strong transition lies only 0.13 eV higher, and isn't counted.", "Some polarisation reaches 1 per μm at 0.94 eV, and at 1.13 eV all of them do, a spread of 0.19 eV. The first polarisation lies perpendicular to the bc plane and the last along c, 90° apart.", "Up to 8 eV, the mean ε₂, smoothed, has peaks of 6.4 at 2.8 eV, 5.6 at 3.7 eV and 8.7 at 6.6 eV.", "Light of 589 nm lies above the direct gap, so the index there is the real part of a complex one, which we haven't tested and which can change fast with the wavelength. The mean index rises by 0.2403 from 656 to 486 nm, for an Abbe number of 8.5, which doesn't count, since the crystal absorbs at or near those wavelengths.", "Sunlight (AM1.5G) offers 51.9 mA/cm² above the band gap of 0.93 eV, of which a film 500 nm thick on a mirror, with no reflection at its front, absorbs 47.6. With only the radiative loss of a perfect absorber with that gap, a film's efficiency would be 27.9%. That is as uncertain as the absorption near the edge.", "The shift exceeds the gap that it corrects, so the strength of the absorption near the edge is uncertain. If p, d or f levels of Te form a band edge, spin–orbit coupling mixes them, which can shrink the spread between polarisations.", "Spin–orbit coupling, which is left out, narrows the least direct gap by 0.11 eV, and may move the onsets by as much."]}, "run_times": {"this_property": ["HSE06 single point with band energies (8 atoms, 75 k-points, bands at 1 k-point): 39 s on 16 vCPUs (AMD EPYC).", "HSE06 single point (8 atoms, 75 k-points): 1.7 min on 16 vCPUs (AMD EPYC).", "r²SCAN+rVV10 single point with independent-particle optics, 2 runs (8 atoms, 128 k-points): 45 s (1 k-point for the optics, 11 empty bands) and 18 min (42 empty bands) on 4 vCPUs (AMD EPYC).", "Together these used 1.9 vCPU-hours."]}}